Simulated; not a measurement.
{"formula": "Ti3S", "space_group": "I-4", "property": "plasma frequency and Fermi velocity", "method": {"name": "r²SCAN", "program": "The DFT code and BoltzTraP2 26.3.1", "known_error": "In our tests on 28 metals, its plasma frequencies missed the measured ones by 13% in the median and were mostly too high, most of all in the magnets Fe and FeSn, at 1.7 and 2.6 times the measured."}, "notes": ["BoltzTraP2 interpolated the bands from 348 irreducible k-points. The sums over the Fermi surface are at 300 K, without spin–orbit coupling. The plasma frequency is Drude's, unscreened. All electrons are taken to have one mean free path λ, which isn't calculated. Correlations that make electrons heavier are left out."], "caution": "The crystal's structure or ground state is in some doubt; see the notes after the results.", "values": {"plasma_frequency_eV": 1.64, "rms_fermi_velocity_1e5_m_per_s": 1.35, "resistivity_times_mean_free_path_1e-16_ohm_m2": 27.2, "lowest_plasma_frequency_eV": 1.41, "highest_plasma_frequency_eV": 1.74, "resistivity_times_mean_free_path_along_best_axis_1e-16_ohm_m2": 24.6, "resistivity_times_mean_free_path_along_worst_axis_1e-16_ohm_m2": 34.5}, "structure": {"cell": {"a": 9.913, "c": 4.867}, "sites": [["Ti", "8g", 0.0225, 0.1382, 0.2297], ["Ti", "8g", 0.0841, 0.605, 0.0222], ["Ti", "8g", 0.1805, 0.7173, 0.5049], ["S", "8g", 0.0389, 0.2088, 0.7252]], "relaxed_in": "r²SCAN", "starting_structure": "a guess, made by putting other elements into a known structure and scaling its cell"}, "ground_state": {"method": "r²SCAN", "program": "dft", "energy_above_hull_meV_per_atom": 24, "magnetic_order": "none"}, "notes_on_the_results": {"notes": ["The plasma frequency is 1.74 eV in the ab plane and 1.41 along c, with a root mean square of 1.64. On their own k-mesh, these sums have 0.83 states per eV and atom at the Fermi level.", "The resistivity times λ is 24.6 × 10⁻¹⁶ Ω m² in the ab plane and 34.5 along c, with a harmonic mean of 27.2.", "The remaining notes are on the crystal's structure and ground state.", "The crystal lies 24 meV per atom above another structure of this formula, one from Alexandria in space group Cmcm."]}, "run_times": {"this_property": ["r²SCAN single point with band energies, 5 runs (16 atoms, 180 k-points): from 14 s (bands at 50 k-points) to 50 s (bands at 320 k-points) on 16 vCPUs (AMD EPYC), summing to 2.9 min.", "BoltzTraP2, band interpolation and Boltzmann transport, 3 runs (16 atoms, 9 bands): from 3 s (50 irreducible k-points) to 3 s (348 irreducible k-points) on 4 vCPUs (Intel Xeon), summing to 9 s.", "Together these used 47 vCPU-minutes."]}}